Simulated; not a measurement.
{"material": "amorphous Zn₆₁Ga₂₂In₁₇ oxide", "family": "amorphous oxide semiconductors", "design": {"base": "Zn", "second": "In", "second_percent": 17, "third": "Ga", "third_percent": 22, "fourth": null, "fourth_percent": 0}, "nominal_atomic_percent": {"Ga": 10.02, "In": 7.74, "O": 54.44, "Zn": 27.79}, "method": "One cell of this glass, which learned potentials quenched from the melt and DFT then relaxed. One cell's values scatter about the glass's. Springs kept the hot anions from pairing. So fast a quench leaves more disorder than a real glass has, and the composition may really crystallise or unmix. VASP then calculated the cells in r²SCAN+rVV10 at one k-point, without spin. A cell counts as relaxed if no force is over 0.15 eV/Å. A learned potential proposes how the ions follow a strain or a field, and directions in which it slides are pinned. That can leave one cell's modulus a fifth too high. The moduli are Voigt's averages, an upper bound. Neighbours are counted within 1.32 times the cation's usual distance to its three nearest anions, and their means are over the cations. The mean bond length averages each kind of bond's median. The formation energy is from the elements' crystals and molecules, whose runs had their own cutoff and k-meshes, with no correction. The electrons' responses are plain r²SCAN's. ε∞ is from our DFT code, by perturbation theory on a 3×3×3 mesh, with the cells as VASP had relaxed them. The ions' part of κ is VASP's, with Born charges from a finite field at one k-point. The spectrum is VASP's, of independent electrons on a 3×3×3 mesh, with the empty bands raised by HSE06's shift. Tauc's line is fitted where α is 30,000 to 200,000 per cm, and no gap is given where it ends well below the cells' lowest transitions. The index is at 633 nm, from our DFT code's ε∞, with that spectrum's dispersion.", "check_against_measurements": {"summary": "Against measurements on dense films and bulk glasses of oxides and oxynitrides, this method's mean error, and its root-mean-square error in a change, were: density 1% low and 5% (45 cases); Young's modulus 18% low and 21% (29 cases); index 1% high and 3% (34 cases); dielectric constant κ 3% low and 37% (76 cases); Tauc gap 13% low and 23% (31 cases, and 1 with no value). Over amorphous materials of all sorts, they were 1% high and 2% for 50 bond lengths, and 1% high and 13% for 53 coordination numbers. No formation energy or thermal conductivity was compared. Those cases had ε∞ from VASP's finite field at one k-point, so the index and κ with our DFT code's ε∞ haven't been compared with measurements.", "properties": {"density": {"bar": "met", "least_change_taken_as_resolved": "12%"}, "Young's modulus": {"bar": "missed, with an error in a change of 21% (23% among films), against a bar of 11% and 64% for predicting no change", "least_change_taken_as_resolved": "26%"}, "refractive index": {"bar": "missed, with an error in a change of 4.1% among films, against a bar of 3.5% and 19% for predicting no change", "least_change_taken_as_resolved": "7%"}, "dielectric constant κ": {"bar": "missed, with an error in a change of 37% (45% among films), against a bar of 15% and 90% for predicting no change", "least_change_taken_as_resolved": "57%"}, "mean bond length": {"bar": "missed, with an error in a change of 2.7% among films, against a bar of 2% and 22% for predicting no change", "least_change_taken_as_resolved": "4%"}, "mean coordination number": {"bar": "missed, with an error in a change of 13% (15% among films), against a bar of 10% and 69% for predicting no change", "least_change_taken_as_resolved": "17%"}}}, "atoms_in_the_cell": {"Ga": 10, "In": 8, "O": 55, "Zn": 28}, "density_g_per_cm3": 5.761, "youngs_modulus_gpa": 102.811, "mean_coordination": 4.457, "mean_bond_length_angstrom": 1.992, "formation_energy_ev_per_atom": -1.7, "static_dielectric_constant": 12.567, "refractive_index": 2.106, "bulk_modulus_gpa": 92.758, "shear_modulus_gpa": 39.084, "electronic_dielectric_constant": 4.175, "hse06_gap_between_levels_at_gamma_ev": 2.254, "failures": [], "structure_from_the_learned_potential": {"cubic_cell_side_angstrom": 10.798, "positions_angstrom": {"Ga": [[4.548, 1.188, 6.071], [3.367, 1.542, 2.96], [2.745, 0.047, 0.174], [4.974, 7.159, 0.909], [6.623, 7.209, 7.836], [5.54, 4.079, 6.61], [3.428, 7.513, 8.693], [9.22, 10.718, 2.382], [0.086, 5.711, 4.928], [10.532, 7.862, 2.48]], "In": [[6.587, 4.562, 9.993], [8.33, 3.927, 4.742], [0.646, 0.026, 4.381], [5.746, 10.342, 2.567], [2.659, 8.694, 2.586], [7.541, 1.487, 7.834], [5.571, 6.821, 4.4], [2.87, 5.169, 2.574]], "O": [[2.727, 1.718, 1.075], [4.09, 3.383, 2.635], [1.365, 7.049, 2.19], [0.665, 3.646, 6.274], [1.871, 5.11, 4.354], [2.987, 1.332, 7.053], [8.294, 3.121, 6.641], [8.456, 5.052, 0.204], [4.896, 1.41, 4.266], [9.67, 1.394, 8.387], [1.308, 0.29, 9.73], [7.023, 7.689, 6.096], [2.249, 8.812, 8.084], [2.7, 5.878, 8.252], [5.153, 8.086, 8.478], [2.22, 3.1, 9.135], [4.146, 0.344, 9.788], [2.219, 9.202, 4.609], [4.12, 7.103, 5.821], [7.848, 7.41, 9.176], [5.886, 5.578, 0.885], [3.759, 4.079, 6.374], [0.495, 10.274, 6.397], [9.124, 5.594, 5.8], [0.013, 9.697, 2.69], [3.602, 6.913, 10.492], [7.569, 2.71, 9.706], [7.708, 3.47, 2.79], [9.85, 1.263, 3.486], [5.952, 8.688, 1.11], [0.363, 6.995, 9.797], [10.015, 4.577, 8.611], [2.136, 4.721, 0.693], [2.161, 9.136, 0.545], [8.792, 0.131, 0.608], [10.232, 4.196, 3.748], [9.245, 7.716, 1.213], [7.353, 6.66, 3.311], [4.095, 6.938, 2.63], [6.199, 4.532, 4.933], [3.658, 10.538, 2.342], [6.504, 5.247, 7.878], [5.958, 1.42, 1.561], [10.218, 7.34, 4.196], [4.763, 3.53, 9.955], [5.611, 2.281, 7.219], [0.909, 6.589, 6.402], [7.772, 9.851, 3.108], [1.927, 1.63, 4.068], [5.469, 9.027, 4.22], [10.426, 2.523, 0.577], [8.033, 10.749, 6.436], [5.022, 10.281, 6.629], [6.943, 10.734, 9.26], [9.91, 9.542, 9.108]], "Zn": [[8.502, 4.954, 7.508], [1.856, 0.019, 7.878], [3.956, 9.032, 5.547], [10.228, 2.865, 7.397], [1.048, 3.244, 4.43], [5.88, 2.972, 3.374], [1.261, 8.444, 6.273], [8.135, 9.28, 9.745], [8.467, 7.222, 4.926], [0.851, 8.954, 9.735], [9.309, 6.681, 10.316], [3.926, 2.026, 8.869], [9.632, 10.362, 7.393], [1.451, 2.906, 0.125], [3.219, 4.746, 9.758], [7.589, 8.182, 2.033], [2.805, 5.749, 6.111], [2.256, 3.181, 7.193], [7.149, 1.119, 0.071], [1.676, 6.637, 0.312], [0.662, 5.86, 8.215], [9.707, 2.864, 2.336], [10.221, 0.654, 10.144], [5.228, 10.041, 8.64], [9.374, 3.523, 10.141], [7.559, 5.262, 1.936], [6.775, 9.685, 5.561], [4.559, 2.581, 0.803]]}}, "structure_relaxed_by_dft": {"cubic_cell_side_angstrom": 10.764, "positions_angstrom": {"Ga": [[4.525, 1.188, 6.038], [3.353, 1.542, 2.943], [2.749, 0.037, 0.187], [4.974, 7.147, 0.898], [6.613, 7.202, 7.825], [5.526, 4.071, 6.588], [3.414, 7.489, 8.651], [9.191, 10.694, 2.385], [0.085, 5.696, 4.911], [10.507, 7.846, 2.46]], "In": [[6.578, 4.561, 9.969], [8.311, 3.908, 4.717], [0.644, 0.028, 4.38], [5.729, 10.33, 2.575], [2.665, 8.656, 2.591], [7.517, 1.475, 7.806], [5.562, 6.784, 4.39], [2.862, 5.157, 2.561]], "O": [[2.709, 1.722, 1.074], [4.072, 3.384, 2.625], [1.369, 7.007, 2.195], [0.634, 3.649, 6.23], [1.866, 5.094, 4.339], [2.959, 1.333, 7.015], [8.264, 3.101, 6.61], [8.453, 5.023, 0.217], [4.902, 1.385, 4.23], [9.638, 1.37, 8.364], [1.304, 0.292, 9.716], [7.002, 7.674, 6.08], [2.233, 8.791, 8.056], [2.699, 5.846, 8.205], [5.138, 8.07, 8.463], [2.207, 3.093, 9.088], [4.144, 0.361, 9.764], [2.207, 9.182, 4.598], [4.119, 7.075, 5.816], [7.806, 7.394, 9.2], [5.879, 5.555, 0.897], [3.745, 4.051, 6.317], [0.475, 10.244, 6.386], [9.086, 5.578, 5.773], [0.032, 9.687, 2.663], [3.601, 6.861, 10.45], [7.537, 2.709, 9.664], [7.691, 3.443, 2.771], [9.819, 1.277, 3.498], [5.954, 8.686, 1.09], [0.372, 6.959, 9.758], [9.984, 4.548, 8.585], [2.117, 4.689, 0.692], [2.167, 9.075, 0.541], [8.729, 0.096, 0.605], [10.199, 4.204, 3.702], [9.217, 7.714, 1.188], [7.348, 6.643, 3.309], [4.1, 6.916, 2.625], [6.186, 4.531, 4.905], [3.642, 10.501, 2.312], [6.481, 5.238, 7.86], [5.923, 1.436, 1.562], [10.2, 7.354, 4.192], [4.756, 3.531, 9.904], [5.586, 2.268, 7.205], [0.896, 6.572, 6.389], [7.744, 9.83, 3.129], [1.927, 1.621, 4.071], [5.43, 8.989, 4.194], [10.385, 2.464, 0.57], [8.003, 10.714, 6.401], [5.001, 10.25, 6.613], [6.93, 10.702, 9.23], [9.866, 9.485, 9.103]], "Zn": [[8.476, 4.933, 7.477], [1.84, 0.03, 7.86], [3.936, 9.0, 5.544], [10.205, 2.833, 7.375], [1.041, 3.232, 4.39], [5.864, 2.962, 3.341], [1.239, 8.42, 6.251], [8.106, 9.259, 9.835], [8.458, 7.235, 4.927], [0.846, 8.917, 9.709], [9.294, 6.646, 10.272], [3.929, 2.03, 8.812], [9.575, 10.28, 7.384], [1.434, 2.885, 0.099], [3.213, 4.738, 9.729], [7.572, 8.162, 2.047], [2.791, 5.731, 6.081], [2.234, 3.187, 7.149], [7.097, 1.132, 0.063], [1.676, 6.614, 0.314], [0.666, 5.814, 8.187], [9.664, 2.861, 2.309], [10.183, 0.636, 10.122], [5.214, 10.015, 8.621], [9.346, 3.489, 10.107], [7.564, 5.256, 1.938], [6.734, 9.656, 5.538], [4.525, 2.598, 0.784]]}}, "run_times": ["r²SCAN response to a field in our DFT code, 4 runs (101 atoms): 27 to 34 s each on one H100."]}